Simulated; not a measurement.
{"formula": "Ag2SnSe2S", "space_group": "Cmc2_1", "property": "point defect", "of": {"defect": "Sn vacancy"}, "method": {"name": "HSE06 supercell at one k-point, with the atoms held where r²SCAN+rVV10 left them after a search in PBEsol, and corrected for its size", "program": "VASP 6.6.1, with our DFT code for the band gap and the permittivities, and pydefect 0.10.1 for the correction", "known_error": "This sort of defect wasn't checked systematically, but donors' levels deeper than 0.1 eV were 0.3 eV from measured ones on average, and anion vacancies' 0.5 eV."}, "notes": ["VASP then ran HSE06 on six of the defect's structures and on the perfect cell, with the atoms held. Those are the states that were stable in r²SCAN or might become so, and the hybrid hasn't tested any other charge. The valence-band top is the perfect cell's highest level, moved by r²SCAN's step from its k-point to the true top, and the gap of 0.8 eV is HSE06's by our DFT code. These values leave out spin–orbit coupling, which hardly changes the ground state's gap.", "The remaining notes are on the crystal's structure and ground state.", "r²SCAN+rVV10 puts Cu's and Ag's filled d levels too high, so such a compound's gap is typically 0.6 to 1.1 eV too narrow, and can close."], "caution": "Some of these results are doubtful; see the notes after them.", "values": {"host_band_gap_eV": 0.81, "stable_charges": [2, 1, 0, -1], "transition_levels": [{"charges": "+2/+1", "above_valence_band_eV": 0.15, "below_conduction_band_eV": 0.67}, {"charges": "+1/0", "above_valence_band_eV": 0.18, "below_conduction_band_eV": 0.63}, {"charges": "0/-1", "above_valence_band_eV": 0.38, "below_conduction_band_eV": 0.44}]}, "structure": {"cell": {"a": 12.493, "b": 7.324, "c": 6.826}, "sites": [["Ag", "8b", 0.1465, 0.1598, 0], ["Sn", "4a", 0, 0.3315, 0.4779], ["Se", "8b", 0.1699, 0.178, 0.3801], ["S", "4a", 0, 0.3517, 0.8466]], "relaxed_in": "r²SCAN+rVV10", "starting_structure": "a calculated one from the Alexandria database"}, "ground_state": {"method": "r²SCAN+rVV10", "program": "our DFT code", "energy_above_hull_meV_per_atom": 39, "magnetic_order": "none"}, "notes_on_the_results": {"notes": ["Charges from +2 to −4 were calculated, in a supercell of 48 atoms whose images lie 10.0 Å apart. There, at one mean-value k-point, away from Γ, VASP relaxed 49 defect structures with PBEsol, and then, with r²SCAN+rVV10, the best at each charge that the defect held. A relaxation stops, often at its first step in the second functional, once it is predicted to gain under 4 meV more in the first or 8 meV in the second, and that gain is counted. One that runs out of steps may have up to 50 meV left. The size correction (after Kumagai and Oba) uses a static permittivity of 10.4 to 13.2 by axis, from our DFT code's perturbation theory with r²SCAN. That functional gives this crystal a direct gap of only 0.35 eV, so the permittivity is a rough one, from a coarse k-mesh that avoids the points of high symmetry.", "As the Fermi level rises through the gap, the defect's charge goes from +2 to +1, then 0, then −1. (+2/+1) lies 0.15 eV above the valence-band top and 0.67 eV below the conduction-band bottom. (+1/0) lies 0.18 eV above the valence-band top and 0.63 eV below the conduction-band bottom. (0/−1) lies 0.38 eV above the valence-band top and 0.44 eV below the conduction-band bottom.", "Counting from the valence-band top, the study from r²SCAN+rVV10's energies, in the same gap, has (0/−1) at 0.61 eV.", "At a charge of −1, with one unpaired electron and 63% of the atoms' spin on two Se, one Se atom nearby moves 1.1 Å towards the site, and then has 1 Se at 2.34 Å and 2 Ag at 2.58 Å, while one other Se atom moves 0.8 Å towards the site. At a charge of 0, one Se atom nearby moves 1.1 Å, and then has 1 Se at 2.29 Å and 2 Ag at 2.57 to 2.61 Å, while one other Se atom moves 1.1 Å. At a charge of +1, with one unpaired electron and 45% of the atoms' spin on two Se, one Se atom nearby moves 2.3 Å, into the empty site, and then has 1 S at 2.29 Å, 1 Se at 2.35 Å and 1 Ag at 2.76 Å. At a charge of +2, one Se atom nearby moves 2.5 Å, into the empty site, and then has 1 Se at 2.32 Å, 1 S at 2.33 Å and 1 Ag at 2.77 Å, while one other Se atom moves 1.7 Å, and 4 atoms have between them formed 2 S–Se bonds of 2.31 to 2.33 Å and 1 Se–Se bond of 2.32 Å.", "At a charge of 0 and −2 at least one starting structure didn't settle, or rearranged the whole cell, and is left out. At a charge of −2 or above, the vacancy's holes can bond the anions around it in many ways. So further starting structures brought those anions together, or moved one towards the empty site. The most promising new structures, if any, were also relaxed in r²SCAN+rVV10, and count where it finds them clearly lower. A still lower one isn't ruled out. That near the valence-band top, and at so high a charge, (+2/+1) may not lie in the gap at all, given the error of the correction for the cell's size.", "At a charge of +1 and +2 it has in effect become Se on Sn's site beside a vacancy of Se. No barrier to that change was calculated, so a plain vacancy may persist, with other levels. Only the nearest neighbours are listed, so longer bonds may be left out.", "In r²SCAN another spin lay about as low at a charge of 0. The hybrid wasn't run with that spin, so such a charge may be more stable than it seems here.", "The charges +1 and 0 are stable by 0.10 eV at most, which is within this method's error, so they may not all be stable."]}, "run_times": {"this_property": ["Our DFT code, r²SCAN single point, 2 runs (12 atoms): 26 s (36 k-points) and 39 s (120 k-points) on 4 vCPUs (Intel Xeon).", "Our DFT code, r²SCAN single point with band energies (12 atoms, 72 k-points, bands at 84 k-points): 13 s on 16 vCPUs (AMD EPYC).", "Our DFT code, r²SCAN single point with band energies, 2 runs (12 atoms): 22 s (64 k-points, bands at 4 k-points) and 36 s (72 k-points, bands at 8 k-points) on 4 vCPUs.", "Our DFT code, HSE06 single point with band energies, 2 runs (12 atoms, 60 k-points): 3.0 min (bands at 1 k-point) and 5.2 min (bands at 5 k-points) on 16 vCPUs (AMD EPYC).", "Our DFT code, HSE06 single point (12 atoms, 60 k-points): 1.9 min on 16 vCPUs (AMD EPYC).", "Our DFT code, r²SCAN DFPT permittivity and Born charges with their ground state (12 atoms, 36 k-points): 4.1 min on 16 vCPUs (AMD EPYC).", "Our DFT code, r²SCAN DFPT Γ-point phonons with their ground state (12 atoms, 36 k-points): 16 min on 16 vCPUs (AMD EPYC).", "pydefect, finite-size charge corrections, 58 runs: 2 to 5 s each on 4 vCPUs (Intel Xeon), summing to 2.5 min.", "Its runs, timed or not, include those on the perfect crystal, and the semilocal search for the defect's structures."]}}